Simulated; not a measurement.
{"property": "how strain changes a hop's barrier", "host": "zinc-blende GaP", "formula": "GaP", "defect": "Hf on a site of Ga paired with a vacancy of Ga", "symbol": "Hf_Ga–v_Ga", "method": "Plane-wave PAW DFT, in a supercell of 256 sites with one k-point away from Γ, Gaussian smearing of 0.01 eV and no symmetry, at 0 K and without vibrations, dispersion or spin–orbit coupling. The starts are the lowest form and the highest saddle of the lowest path for long-range travel that a search with elastic bands had found in r²SCAN, without strain and with an older build. That path keeps the vacancy within 5.4 Å of the guest. r²SCAN relaxed the atoms to 0.005 eV/Å without strain, and to 0.01 at each strain of the series. The saddle, to twice those forces, came from a minimum-mode search that tested its curvature and order once but not its ends, and was mostly followed by relaxations across that mode and our own Newton steps along it. HSE06 and PBEsol each moved the atoms again, without strain. Each method has its own lattice and elastic constants, and its cutoff's middle is 450 eV in r²SCAN, 390 eV in HSE06 and 390 eV in PBEsol. Each relaxed cell was searched for lower electronic states. A strained one starts from the unstrained structure and magnetic order, so another form may come lower under strain. Dipoles come from the stress less the perfect supercell's, averaged over the defect's own symmetry. Charged formation energies have Kumagai and Oba's correction, with r²SCAN's static permittivity and its slope in the strain. Their dipoles take the band edge's own slope, in place of the program's estimated offset. A barrier is a plain difference of energies.", "known_error": "This kind missed its check against measurements. The main methods missed five measured migration volumes, all small, by 93% of their mean size on average. Only one was in a host with a gap, germanium, where r²SCAN has the right sign but over twice the size. No saddle's anisotropy was checked. A migration volume can depend on the supercell's size, mostly in oxides and Ge. In r²SCAN a larger supercell changed 13 of 77 migration volumes by over 10% and 0.5 Å³, with a median of 19% among those. Ten of them were among the 32 in oxides, and two among the five in Ge.", "definitions": "Strain and stress are positive in tension. The conventional cell's a lies along x and its b in the plane of x and y, and tensors are listed as xx, yy, zz, yz, xz and xy. The elastic dipole is minus the formation energy's slope in the strain, with the atoms' chemical potentials fixed. The relaxation volume is that energy's slope in the pressure, where 1 Å³ is 6.24 meV/GPa. It's the crystal's change of volume at a fixed number of sites. An atom's listed neighbours are only its nearest, and may leave out bonds that are over about a tenth longer. So these volumes and the series leave out the new site that a vacancy's atom may take elsewhere, which its formation volume and enthalpy would include. A charged defect's values depend on where its electrons go, and have the Fermi level tied to the valence band's top unless they name the conduction band. Where a strain splits either edge, dipoles and slopes take its mean. The barrier is the saddle's energy over the lowest form's, which needn't lie beside it, and leaves out the defect's formation. The migration dipole is the saddle's less the mean over the lowest form's orientations, and a positive migration volume means that pressure raises the barrier. Under biaxial strain the crystal is a film on the named plane with a free face, and under uniaxial stress a bar along the named direction with free sides, both by linear elasticity. Slopes are for the printed orientation under each equivalent plane or direction. The series takes at each sign the one that lowers the energy most, as if the defect could turn, and does so for the form and the saddle separately, so it gives the easiest copy of this hop, which needn't be enough for long-range travel. The barrier's slopes hold only while a strain splits the lowest form's orientations by less than kT.", "notes": ["Another form lay within 0.15 eV of the lowest, and could fall below it under strain.", "This charge needn't be the stable one at a given Fermi level."], "host_crystal": {"space_group": "F-43m", "a_b_c_Å": {"r²SCAN": [5.452, 5.452, 5.452], "HSE06": [5.465, 5.465, 5.465], "PBEsol": [5.438, 5.438, 5.438]}, "volume_per_atom_Å3": {"r²SCAN": 20.26, "HSE06": 20.4, "PBEsol": 20.1}, "bulk_modulus_GPa": {"r²SCAN": 88, "HSE06": 88, "PBEsol": 85}, "elastic_constants_in_r²SCAN_GPa": {"C11": 142, "C12": 61, "C44": 73}, "band_gap_eV": {"r²SCAN": 1.85, "HSE06": 2.27, "PBEsol": 1.46}, "gap_under_pressure_meV_per_GPa": {"r²SCAN": -19.1, "HSE06": -20.1, "PBEsol": -21.1}}, "lowest_form": {"charge": -2, "net_spin_μB": 0, "structure_in_r²SCAN": {"point_group_within_0.04_Å": "mm2", "in_words": "One Hf lies between the sites, with 1 P at 2.36 Å, 4 P at 2.67 Å and 2 Ga at 2.98 Å. A site of Ga, which in the perfect crystal has 4 neighbours at a mean 2.36 Å, is empty, with 1 P at 2.15 Å, 2 P at 2.33 Å and 1 P at 2.48 Å from its middle. A second has the same distances.", "nearest_atoms_Å": ["Hf 0.00 0.00 0.53", "P -2.60 -2.60 -1.51", "P 2.60 2.60 -1.51", "P -0.04 2.61 1.11", "P -2.61 0.04 1.11", "P 0.04 -2.61 1.11", "P 2.61 -0.04 1.11", "P 0.00 0.00 -1.83", "Ga -1.51 1.51 2.60", "Ga 1.51 -1.51 2.60"]}, "Bader_charges_and_volumes_in_r²SCAN": "Hf +1.95 e and 14.2 Å³; the perfect host's Ga +0.92 e and 14.7 Å³; the perfect host's P -0.92 e and 25.8 Å³", "elastic_dipole_eV": {"r²SCAN": [-5.3, -5.3, 0.1, 0.0, 0.0, -2.1], "HSE06": [-5.4, -5.4, 0.0, 0.0, 0.0, -2.3], "PBEsol": [-7.0, -7.0, -3.0, 0.0, 0.0, -2.1]}, "relaxation_volume_Å3": {"r²SCAN": -6.4, "HSE06": -6.6, "PBEsol": -10.8}, "relaxation_volume_with_the_Fermi_level_at_the_conduction_band_Å3": {"r²SCAN": -0.2, "HSE06": -0.2, "PBEsol": -4.0}}, "saddle": {"charge": -2, "net_spin_μB": 0, "structure_in_r²SCAN": {"point_group_within_0.04_Å": "1", "in_words": "One Hf has 4 P at 2.43 to 2.52 Å and 1 Ga at 3.11 Å, and lies on a site of Ga, which in the perfect crystal has 4 neighbours at a mean 2.36 Å. One Ga lies between the sites, with 1 P at 2.23 Å, 1 P at 2.46 Å and 1 Hf at 3.11 Å. A site of Ga, which in the perfect crystal has 4 neighbours at a mean 2.36 Å, is empty, with 1 P at 2.10 Å, 2 P at 2.28 to 2.29 Å and 1 P at 2.92 Å from its middle. A site of Ga, which in the perfect crystal has 4 neighbours at a mean 2.36 Å, is empty, with 4 P at 2.15 to 2.40 Å from its middle. The host's other largest moves are P by 0.56 Å and Ga by 0.33 Å.", "nearest_atoms_Å": ["Hf -1.97 -1.13 -0.96", "Ga 0.29 0.59 0.29", "P 2.07 -2.30 2.90", "P 2.05 2.90 -2.28", "P 2.50 0.60 0.00", "P -0.51 0.33 2.87", "P -0.44 -2.46 0.37", "P -0.48 0.25 -2.32", "P -0.58 2.89 0.45", "P -3.36 -2.57 -2.49", "P -3.34 0.41 0.49", "Ga -2.04 1.82 1.94"]}, "Bader_charges_and_volumes_in_r²SCAN": "Hf +1.83 e and 15.6 Å³; Ga +0.84 e and 15.5 Å³", "elastic_dipole_eV": {"r²SCAN": [3.4, -0.4, -3.1, 2.9, -2.0, -1.1], "HSE06": [3.2, -0.6, -3.7, 3.0, -1.6, -0.9], "PBEsol": [-0.3, -2.7, -5.6, 2.9, -1.8, -1.1]}, "relaxation_volume_Å3": {"r²SCAN": -0.1, "HSE06": -0.6, "PBEsol": -5.4}, "relaxation_volume_with_the_Fermi_level_at_the_conduction_band_Å3": {"r²SCAN": 6.0, "HSE06": 5.8, "PBEsol": 1.3}}, "hop": {"largest_moves_between_its_ends": "Ga by (0.0, 2.6, -2.6) Å", "barrier_eV": {"r²SCAN": 2.13, "HSE06": 2.16, "PBEsol": 1.94}, "migration_dipole_eV": {"r²SCAN": [6.9, 3.0, 0.4, 2.9, -2.0, -1.1], "HSE06": [6.9, 3.1, -0.1, 3.0, -1.6, -0.9], "PBEsol": [5.4, 3.0, 0.1, 2.9, -1.8, -1.1]}, "migration_volume_Å3": {"r²SCAN": 6.3, "HSE06": 6.0, "PBEsol": 5.3}, "slopes_of_the_barrier": {"meV_per_%_of_biaxial_strain": {"(0 0 1)": {"r²SCAN": -95, "HSE06": -100, "PBEsol": -82}, "(0 1 0)": {"r²SCAN": -47, "HSE06": -42, "PBEsol": -29}, "(1 0 0)": {"r²SCAN": 24, "HSE06": 29, "PBEsol": 17}}, "meV_per_%_of_strain_under_uniaxial_stress": {"[1 1 0]": {"r²SCAN": -36, "HSE06": -39, "PBEsol": -29}, "[1 -1 0]": {"r²SCAN": -58, "HSE06": -58, "PBEsol": -51}, "[1 0 -1]": {"r²SCAN": -44, "HSE06": -36, "PBEsol": -33}, "[0 1 1]": {"r²SCAN": -18, "HSE06": -17, "PBEsol": -21}, "[0 1 -1]": {"r²SCAN": 41, "HSE06": 45, "PBEsol": 38}, "[1 0 1]": {"r²SCAN": -3, "HSE06": -5, "PBEsol": 5}}}, "classical_rates_with_an_assumed_prefactor_of_1e13_per_s": {"at_400_°C": {"log10_of_hops_per_s": {"r²SCAN": -2.9, "HSE06": -3.2, "PBEsol": -1.5}, "factor_at_1_GPa_of_pressure": {"r²SCAN": 0.51, "HSE06": 0.52, "PBEsol": 0.56}, "range_of_the_methods_in_decades": 1.7}}}, "agreement_of_the_methods": "Each of the defect's volumes and slopes has 3 methods. Of the 13 that aren't close to zero, they agree on every sign, and their range is a median 27% of the largest size.", "series_in_r²SCAN": {"hydrostatic_pressure": {"volume_change_%": [-1.5, 0.0, 1.5], "pressure_GPa": [1.36, 0.0, -1.27], "lowest_form": {"mean_distance_from_Hf_to_its_1_nearest_P_Å": [2.358, 2.364, 2.371], "mean_distance_from_an_empty_site_of_Ga_to_its_neighbours_Å": [2.3, 2.322, 2.344]}, "saddle": {"mean_distance_from_Hf_to_its_4_nearest_P_Å": [2.469, 2.475, 2.481], "mean_distance_from_an_empty_site_of_Ga_to_its_neighbours_less_any_that_has_left_its_site_Å": [2.305, 2.333, 2.362]}, "barrier_eV": [2.174, 2.126, 2.071]}, "biaxial_strain_on_(0 0 1)_unless_another_is_named": {"strain_%": [-2.0, -1.0, 0.0, 1.0, 2.0], "stress_GPa": [-3.24, -1.57, 0.0, 1.46, 2.83], "volume_change_per_unit_strain": 1.15, "lowest_form": {"plane": ["(0 0 1)", "(0 0 1)", null, "(0 1 0)", "(0 1 0)"], "mean_distance_from_Hf_to_its_1_nearest_P_Å": [2.361, 2.362, 2.364, 2.371, 2.377], "mean_distance_from_an_empty_site_of_Ga_to_its_neighbours_Å": [2.297, 2.309, 2.322, 2.341, 2.36]}, "saddle": {"plane": ["(1 0 0)", "(1 0 0)", null, "(0 0 1)", "(0 0 1)"], "mean_distance_from_Hf_to_its_4_nearest_P_Å": [2.466, 2.471, 2.475, 2.48, 2.484], "mean_distance_from_an_empty_site_of_Ga_to_its_neighbours_less_any_that_has_left_its_site_Å": [2.282, 2.308, 2.333, 2.354, 2.372]}, "barrier_eV": [2.184, 2.161, 2.126, 2.054, 1.975]}, "uniaxial_stress_along_[1 1 0]_unless_another_is_named": {"strain_%": [-1.0, 0.0, 1.0], "stress_GPa": [-1.52, 0.0, 1.45], "volume_change_per_unit_strain": 0.56, "lowest_form": {"direction": ["[1 1 0]", null, "[1 0 -1]"], "mean_distance_from_Hf_to_its_1_nearest_P_Å": [2.363, 2.364, 2.367], "mean_distance_from_an_empty_site_of_Ga_to_its_neighbours_Å": [2.315, 2.322, 2.332]}, "saddle": {"direction": ["[0 1 -1]", null, "[1 -1 0]"], "mean_distance_from_Hf_to_its_4_nearest_P_Å": [2.474, 2.475, 2.478], "mean_distance_from_an_empty_site_of_Ga_to_its_neighbours_less_any_that_has_left_its_site_Å": [2.317, 2.333, 2.345]}, "barrier_eV": [2.134, 2.126, 2.081]}}, "run_times": ["r²SCAN relaxation and search for lower states of the perfect supercell, in the DFT code (256 atoms): 176 s on 32 vCPUs (AMD EPYC).", "r²SCAN relaxation and search for lower states, in the DFT code (255 atoms): 649 s on 32 vCPUs (AMD EPYC 9755).", "r²SCAN relaxations and searches for lower states under strain of the perfect supercell, in the DFT code, 8 runs (256 atoms): 316 to 649 s each on 32 vCPUs (AMD EPYC).", "r²SCAN relaxations and searches for lower states under strain, in the DFT code (255 atoms): 2,592 s on 32 vCPUs (AMD EPYC).", "r²SCAN saddle search and search for lower states, in the DFT code (255 atoms): 1,366 s on 32 vCPUs (AMD EPYC 9755).", "r²SCAN saddle searches and searches for lower states under strain, in the DFT code (255 atoms): 4,349 s on 32 vCPUs (Intel Xeon).", "HSE06 relaxation and search for lower states of the perfect supercell, in the DFT code (256 atoms): 56 s on one H200.", "HSE06 relaxation and search for lower states, in the DFT code (255 atoms): 68 s on one H100.", "HSE06 saddle search and search for lower states, in the DFT code (255 atoms): 98 s on one H100.", "PBEsol relaxation and search for lower states of the perfect supercell, in the DFT code (256 atoms): 196 s on 16 vCPUs (AMD EPYC).", "PBEsol relaxation and search for lower states, in the DFT code (255 atoms): 373 s on 16 vCPUs (AMD EPYC 9755).", "PBEsol saddle search and search for lower states, in the DFT code (255 atoms): 355 s on 16 vCPUs (AMD EPYC)."]}